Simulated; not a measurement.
{"formula": "Ba3Au4Zn2Al2", "space_group": "P-3m1", "property": "relaxed structure and formation energy", "method": {"name": "r²SCAN", "program": "our DFT code", "known_error": "On alloys and other crystals with few anions or none in our tests, it missed measured formation enthalpies by 0.05 eV per atom and volumes by 1.5% on average. Its competing phases and elements may have used any of our builds. Put on one zero, their energies agreed within 0.13 meV per atom in nine of ten, but about one magnetic run in fifty ended in another state."}, "notes": ["A learned potential took the relaxation's first steps, and DFT finished it. No distortion of lower symmetry was looked for, except any that an order of spins or orbitals brings, so the crystal may be unstable against one.", "The values with spin–orbit coupling rest on a further run, with no atom moved. All the others leave it out. In our tests on six compounds, our DFT code and VASP differed by 0.01 eV per atom on average in the coupling's effect on the formation energy.", "The hull is built from a list of measured and predicted phases of these elements, in the same method. Most of those were relaxed by a learned potential and then loosely by DFT, which in a few left the potential's cell as it was.", "In our tests the cohesive energies of 22 transition metals missed by 0.4 eV per atom on average, and a compound carries its elements' errors in proportion.", "The states at the Fermi level are averaged over about 0.1 eV.", "A label such as Ba1 counts that element's sites, in the structure's order.", "The formation energy is relative to bcc Ba, fcc Au, hcp Zn and fcc Al.", "Our list of phases has no other structure of this formula, so none was compared."], "structure": {"cell": {"a": 4.545, "c": 16.644}, "sites": [["Ba", "1a", 0, 0, 0], ["Ba", "2c", 0, 0, 0.2808], ["Au", "2d", "1/3", "2/3", 0.137], ["Au", "2d", "1/3", "2/3", 0.5886], ["Zn", "2d", "1/3", "2/3", 0.8607], ["Al", "2d", "1/3", "2/3", 0.4381]], "relaxed_in": "r²SCAN", "before_relaxation": {"source": "a calculated one from the Alexandria database", "space_group": "P-3m1", "cell": {"a": 4.589, "c": 16.813}, "sites": [["Ba", "1a", 0, 0, 0], ["Ba", "2c", 0, 0, 0.2811], ["Au", "2d", "1/3", "2/3", 0.1373], ["Au", "2d", "1/3", "2/3", 0.5878], ["Zn", "2d", "1/3", "2/3", 0.8594], ["Al", "2d", "1/3", "2/3", 0.4367]]}}, "values": {"formation_energy_eV_per_atom": -0.548, "energy_above_hull_meV_per_atom": 92, "cohesive_energy_eV_per_atom": 3.27, "band_gap_eV": 0.0, "states_at_fermi_level_per_eV_per_atom": 0.58, "unenhanced_sommerfeld_coefficient_mJ_per_K2_per_mol_of_atoms": 1.37, "density_g_per_cm3": 7.72, "volume_Å3_per_atom": 27.07, "magnetic_order": "none", "formation_energy_with_spin_orbit_eV_per_atom": -0.566, "band_gap_with_spin_orbit_eV": 0.0, "states_at_fermi_level_with_spin_orbit_per_eV_per_atom": 0.56, "dimensions_of_bonding": 3, "is_polar": false, "nearest_neighbours_Å": {"Au–Al": 2.51, "Au–Zn": 2.62, "Ba–Au": 3.41}, "neighbours": {"Ba1": "6 Au at 3.48 Å and 6 Zn at 3.50 Å", "Ba2": "6 Au (3 at 3.41 and 3 at 3.55 Å), 3 Zn at 3.53 Å and 3 Al at 3.71 Å", "Au1": "3 Zn at 2.62 Å and 6 Ba (3 at 3.48 and 3 at 3.55 Å)", "Au2": "4 Al (1 at 2.51 and 3 at 2.66 Å) and 3 Ba at 3.41 Å", "Zn": "3 Au at 2.62 Å and 6 Ba (3 at 3.50 and 3 at 3.53 Å)", "Al": "4 Au (1 at 2.51 and 3 at 2.66 Å), 3 Al at 3.34 Å and 3 Ba at 3.71 Å"}, "shortest_distances_of_other_pairs_Å": {"Au–Au": 3.95}, "lowest_mixture_of_other_formulas": [{"formula": "Ba3Au4Zn2", "space_group": "C2/m", "share_of_atoms": 0.409, "formation_energy_eV_per_atom": -0.676, "structure_is_from": "Alexandria"}, {"formula": "BaAu2Al2", "space_group": "C2/c", "share_of_atoms": 0.262, "formation_energy_eV_per_atom": -0.689, "structure_is_by_analogy": true}, {"formula": "BaAuAl", "space_group": "P2_13", "share_of_atoms": 0.231, "formation_energy_eV_per_atom": -0.702, "structure_is_from": "OQMD"}, {"formula": "BaZn13", "space_group": "Fm-3c", "share_of_atoms": 0.098, "formation_energy_eV_per_atom": -0.216, "structure_is_from": "the Materials Project"}], "energy_above_that_mixture_meV_per_atom": 92}, "notes_on_the_results": {"notes": ["No lower state came from starting with parallel spins."]}, "run_times": {"relaxation_and_ground_state": ["The learned potential PET-MAD, first guess at the structure, which DFT may not use (11 atoms): 11 s on 4 vCPUs (AMD EPYC).", "Our DFT code, r²SCAN single point, 5 runs (11 atoms): from 12 s (144 k-points, light settings) to 23 s (363 k-points) on 4 vCPUs (AMD EPYC), summing to 87 s.", "Our DFT code, r²SCAN relaxation (11 atoms, 192 k-points, 5 steps): 10 s on 16 vCPUs (AMD EPYC).", "Our DFT code, r²SCAN single point with band energies (11 atoms, 225 k-points, bands at 111 k-points): 10 s on 16 vCPUs (AMD EPYC).", "Our DFT code, r²SCAN single point with density of states (11 atoms, 98 k-points, 784-point k-mesh for the density of states): 9 s on 16 vCPUs (AMD EPYC).", "Our DFT code, r²SCAN+SOC single point with density of states (11 atoms, 98 k-points, 784-point k-mesh for the density of states): 31 s on 16 vCPUs (AMD EPYC).", "Together these used 23 vCPU-minutes."]}}